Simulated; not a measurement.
{"formula": "La6CoNiIn2", "space_group": "P-1", "property": "magnetic ground state among collinear orders", "method": {"name": "r²SCAN", "program": "dft", "known_error": "On metals of V to Ni other than oxides and halides in our tests, it told rightly whether a magnet has a net moment or is an antiferromagnet in 82 of 96, made strong magnets' net moments 14% too large on average, and gave moments to 13 of 22 that have no magnetic order. Its competing phases and elements may have used any of our builds. Put on one zero, their energies agreed within 0.13 meV per atom in nine of ten, but about one magnetic run in fifty ended in another state."}, "notes": ["r²SCAN puts the magnetic metals Cr, Fe and Co too low in energy beside many of their compounds, so one that has been made can seem unstable, most of all where that element is among its competing phases."], "structure": {"cell": {"a": 7.487, "b": 7.494, "c": 7.665, "alpha": 59.58, "beta": 61.19, "gamma": 89.86}, "sites": [["La", "2i", 0.1962, 0.7163, 0.0489], ["La", "2i", 0.2618, 0.2143, 0.4797], ["La", "2i", 0.2792, 0.2415, 0.9566], ["Co", "1a", 0, 0, 0], ["Ni", "1e", 0.5, 0.5, 0], ["In", "2i", 0.2537, 0.7465, 0.4959]], "relaxed_in": "r²SCAN", "starting_structure": "a calculated one from the Alexandria database"}, "values": {"magnetic_order": "none", "kind_of_order_is_decided_in_this_method": true, "net_moment_μB_per_formula_unit": 0.0}, "ground_state": {"method": "r²SCAN", "program": "dft", "energy_above_hull_meV_per_atom": 58}, "notes_on_the_results": {"notes": ["No lower state came from starting with parallel or opposed spins."]}}